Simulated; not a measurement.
{"formula": "NpH2Br6", "space_group": "Pnnm", "property": "refractive index and optical absorption", "method": {"name": "r²SCAN+rVV10 by independent particles, moved to HSE06's gap, without excitons, local fields, phonons or spin–orbit coupling", "program": "dft", "known_error": "We have no test on magnets, and in our tests on 54 other crystals with direct gaps over 1.2 eV, it missed the refractive index measured below the gap by 3% on average."}, "notes": ["Spin–orbit coupling, which is left out, splits a partly filled f shell, and may change the gap and this spectrum markedly.", "The onsets share the error of HSE06's gap. We have no test on such magnets, and in our tests on four magnetic dioxides of actinides HSE06 missed the measured gap by 0.3 eV on average.", "The remaining notes are on the crystal's structure and ground state.", "A partly filled 5f shell has several states in r²SCAN, and a calculation can end in one that is up to 0.1 eV per atom above the lowest, with another gap and another ranking of the magnetic orders.", "The ground state's moments on neptunium are the spins alone, without the orbital moments that spin–orbit coupling brings. The real moments on neptunium, and their order, may be quite different, or they may vanish.", "r²SCAN puts the filled 5f levels of neptunium too high and the empty ones too low, so the real gap may be much wider than r²SCAN's, as it was by 1.5 to 2 eV in our tests of three dioxides.", "With spin–orbit coupling a gap in r²SCAN+rVV10 is usually too narrow, so it needn't be nearer the real one than the gap without.", "r²SCAN+rVV10 can choose the wrong magnetic order, or give one to a crystal that really has none."], "caution": "Some of these results are doubtful; see the notes after them.", "values": {"refractive_index_at_long_wavelengths": 1.95, "electronic_permittivity": 3.8, "refractive_index_at_589_nm": 2.02, "refractive_index_at_589_nm_by_polarisation": {"along a": 2.12, "along b": 2.06, "along c": 1.87}, "birefringence_at_long_wavelengths": 0.222, "birefringence_at_589_nm": 0.25, "abbe_number": 17, "onset_of_direct_absorption_at_1_per_μm_eV": 2.82, "onset_above_band_gap_eV": 0.04, "onset_of_direct_absorption_at_10_per_μm_eV": 3.83, "direct_absorption_at_589_nm_per_μm": 0, "efficiency_of_an_ideal_solar_cell_0.5_μm_thick_by_direct_absorption_percent": 4.1}, "structure": {"cell": {"a": 6.137, "b": 6.804, "c": 12.068}, "sites": [["Np", "2a", 0, 0, 0], ["H", "4f", 0, 0.5, 0.3387], ["Br", "4g", 0.2337, 0.3278, 0], ["Br", "8h", 0.2204, 0.3459, 0.3332]], "relaxed_in": "r²SCAN+rVV10", "starting_structure": "a calculated one from the Alexandria database"}, "ground_state": {"method": "r²SCAN+rVV10", "program": "dft", "energy_above_hull_meV_per_atom": 29, "magnetic_order": "antiferromagnetic"}, "notes_on_the_results": {"notes": ["Every transition is moved up by 1.22 eV, which makes the least direct gap 2.77 eV, as in HSE06. That is also its band gap.", "The transition across r²SCAN+rVV10's least direct gap is forbidden or nearly so: its Kane energy 2|p|²/m is under 0.01 eV. The first transition at that point whose mean Kane energy is 1 eV or more lies 2.32 eV higher.", "Some polarisation reaches 1 per μm at 2.79 eV, but from 2.96 to 3.26 eV none does, and only at 3.43 eV do they all. By axis, it is first reached at 3.29 eV along a, 2.79 eV along b and 3.43 eV along c. In between, the strongest absorption falls back to 0.18 per μm, at 3.36 eV.", "Up to 10 eV, the mean ε₂, smoothed by 0.1 eV, has peaks of 3.4 at 5.5 eV, 4.6 at 7.0 eV and 4.5 at 8.6 eV.", "Sunlight (AM1.5G) offers 3.3 mA/cm² above the band gap of 2.77 eV, of which a film 500 nm thick on a mirror, with no reflection at its front, absorbs 1.8. With only the radiative loss of a perfect absorber with that gap, a film's efficiency would be 4.1%.", "In a magnet one shift for all transitions is crude, and those within an ion's own shell, which colour many such crystals, are missing. Its magnetic order, with its orbitals, has less symmetry than the given structure, and so adds to any difference between polarisations. Domains, or warmth, would average that part out. Local fields would lower the index and the absorption most for light polarised perpendicular to its chains. With Np, spin–orbit coupling could lower the edge by anything from almost nothing to about 1.2 eV, and no value from this spectrum is corrected for that. If p, d or f levels of Np form a band edge, spin–orbit coupling mixes them, which can brighten a weak or forbidden transition, though not one that parity forbids, and can shrink the spread between polarisations. r²SCAN+rVV10 misplaces the f levels of Np, so the transitions from or to them are unreliable.", "A weaker band lies below the main absorption, and the onset at 1 per μm may be either's.", "The remaining notes are on the crystal's structure and ground state.", "The crystal's relaxation began in space group P2_1/c with 18 atoms in the primitive cell, and ended within 0.03 Å of the higher symmetry of space group Pnnm.", "Started from a learned potential's guess instead, DFT relaxes the crystal into another form, with space group P2_1/c and 28.07 Å³ per atom, which is 5 meV per atom lower.", "In its magnetic order, a distortion shifts atoms by up to 0.08 Å, which is averaged out in the structure that is given."]}, "run_times": {"this_property": ["HSE06 single point with band energies, 2 runs (36 atoms, 4 k-points, bands at 8 k-points, spin-polarised): 8.9 to 18 min each on 32 vCPUs.", "PBEsol+U single point, 2 runs (36 atoms, 4 k-points, spin-polarised): 43 s to 1.8 min each on 4 vCPUs (Intel Xeon).", "PBEsol+U search for the lowest filling of the orbitals (36 atoms, 4 k-points, spin-polarised, light settings): 11 min on 4 vCPUs (Intel Xeon).", "r²SCAN+rVV10 single point with independent-particle optics, with its SCF unconverged (36 atoms, 48 k-points, 226 empty bands, spin-polarised): 16 min on 16 vCPUs (Intel Xeon).", "r²SCAN+rVV10 single point with independent-particle optics (36 atoms, 48 k-points, 226 empty bands, k·p interpolation between the k-points, spin-polarised): 42 min on 32 vCPUs (Intel Xeon).", "r²SCAN+rVV10 single point with independent-particle optics (36 atoms, 48 k-points, 1 k-point for the optics, 113 empty bands, spin-polarised): 20 min on 16 vCPUs (Intel Xeon).", "Together these used 47 vCPU-hours."]}}